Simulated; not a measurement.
{"formula": "Ba2RhZn3Ge4", "space_group": "P-4m2", "property": "plasma frequency and Fermi velocity", "method": {"name": "r²SCAN", "program": "The DFT code and BoltzTraP2 26.3.1", "known_error": "In our tests on 28 metals, its plasma frequencies missed the measured ones by 13% in the median and were mostly too high, most of all in the magnets Fe and FeSn, at 1.7 and 2.6 times the measured."}, "notes": ["BoltzTraP2 interpolated the bands from 252 irreducible k-points. The sums over the Fermi surface are at 300 K, without spin–orbit coupling. The plasma frequency is Drude's, unscreened. All electrons are taken to have one mean free path λ, which isn't calculated. Correlations that make electrons heavier are left out."], "values": {"plasma_frequency_eV": 4.3, "rms_fermi_velocity_1e5_m_per_s": 5.02, "resistivity_times_mean_free_path_1e-16_ohm_m2": 16.3, "lowest_plasma_frequency_eV": 2.49, "highest_plasma_frequency_eV": 4.96, "resistivity_times_mean_free_path_along_best_axis_1e-16_ohm_m2": 12.6, "resistivity_times_mean_free_path_along_worst_axis_1e-16_ohm_m2": 39.2}, "structure": {"cell": {"a": 4.513, "c": 10.453}, "sites": [["Ba", "2g", 0, 0.5, 0.2477], ["Rh", "1a", 0, 0, 0], ["Zn", "1b", 0.5, 0.5, 0], ["Zn", "2g", 0, 0.5, 0.6288], ["Ge", "1c", 0.5, 0.5, 0.5], ["Ge", "1d", 0, 0, 0.5], ["Ge", "2g", 0, 0.5, 0.8855]], "relaxed_in": "r²SCAN", "starting_structure": "a calculated one from the Alexandria database"}, "ground_state": {"method": "r²SCAN", "program": "dft", "energy_above_hull_meV_per_atom": 102, "magnetic_order": "none"}, "notes_on_the_results": {"notes": ["The plasma frequency is 4.96 eV in the ab plane and 2.49 along c, with a root mean square of 4.30. On their own k-mesh, these sums have 0.60 states per eV and atom at the Fermi level.", "The resistivity times λ is 12.6 × 10⁻¹⁶ Ω m² in the ab plane and 39.2 along c, with a harmonic mean of 16.3."]}, "run_times": {"this_property": ["r²SCAN single point with band energies (10 atoms, 216 k-points, bands at 50 k-points): 27 s on 4 vCPUs (AMD EPYC).", "r²SCAN single point with band energies, 4 runs (10 atoms, 216 k-points): from 9 s (bands at 105 k-points) to 98 s (bands at 320 k-points) on 16 vCPUs, summing to 3.4 min.", "BoltzTraP2, band interpolation and Boltzmann transport, 3 runs (10 atoms, 5 bands): from 5 s (50 irreducible k-points) to 7 s (252 irreducible k-points) on 4 vCPUs (Intel Xeon), summing to 18 s.", "Together these used 58 vCPU-minutes."]}}